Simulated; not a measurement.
{"formula": "Ni8Pt2Sb", "space_group": "C2/m", "property": "relaxed structure and formation energy", "method": {"name": "r²SCAN", "program": "dft", "known_error": "On magnetic metals in our tests, it missed measured formation enthalpies by 0.08 eV per atom and volumes by 2% on average. Its competing phases and elements may have used any of our builds. Put on one zero, their energies agreed within 0.13 meV per atom in nine of ten, but about one magnetic run in fifty ended in another state."}, "notes": ["A learned potential took the relaxation's first steps, and DFT finished it. No distortion of lower symmetry was looked for, except any that an order of spins or orbitals brings, so the crystal may be unstable against one.", "The values with spin–orbit coupling rest on a further run, with no atom moved and the spins started along c. All the others leave it out.", "The hull is built from a list of measured and predicted phases of these elements, in the same method. Most of those were relaxed by a learned potential and then loosely by DFT, which in a few left the potential's cell as it was.", "In our tests the cohesive energies of 22 transition metals missed by 0.4 eV per atom on average, and a compound carries its elements' errors in proportion.", "The states at the Fermi level are averaged over about 0.1 eV.", "A label such as Ni1 counts that element's sites, in the structure's order.", "The formation energy is relative to ferromagnetic fcc Ni, fcc Pt and rhombohedral Sb.", "Our list of phases has no other structure of this formula, so none was compared.", "r²SCAN can give a metal moments that are too large, or that the real one lacks, and can choose the wrong order."], "structure": {"cell": {"a": 13.088, "b": 3.684, "c": 5.797, "beta": 106.01}, "sites": [["Ni", "4i", 0.0884, 0, 0.4582], ["Ni", "4i", 0.1824, 0, 0.9099], ["Ni", "4i", 0.3629, 0, 0.8202], ["Ni", "4i", 0.4567, 0, 0.2819], ["Pt", "4i", 0.2772, 0, 0.3572], ["Sb", "2a", 0, 0, 0]], "relaxed_in": "r²SCAN", "before_relaxation": {"source": "a calculated one from the Alexandria database", "space_group": "C2/m", "cell": {"a": 13.202, "b": 3.721, "c": 5.845, "beta": 105.91}, "sites": [["Ni", "4i", 0.0883, 0, 0.4578], ["Ni", "4i", 0.1822, 0, 0.9088], ["Ni", "4i", 0.363, 0, 0.8206], ["Ni", "4i", 0.4568, 0, 0.2814], ["Pt", "4i", 0.2762, 0, 0.3572], ["Sb", "2a", 0, 0, 0]]}}, "values": {"formation_energy_eV_per_atom": -0.066, "energy_above_hull_meV_per_atom": 55, "cohesive_energy_eV_per_atom": 4.71, "band_gap_eV": 0.0, "states_at_fermi_level_per_eV_per_atom": 1.17, "unenhanced_sommerfeld_coefficient_mJ_per_K2_per_mol_of_atoms": 2.76, "density_g_per_cm3": 12.13, "volume_Å3_per_atom": 12.21, "magnetic_order": "ferromagnetic", "kind_of_order_is_decided_in_this_method": true, "net_moment_μB_per_formula_unit": 4.5, "formation_energy_with_spin_orbit_eV_per_atom": -0.064, "band_gap_with_spin_orbit_eV": 0.0, "states_at_fermi_level_with_spin_orbit_per_eV_per_atom": 1.17, "dimensions_of_bonding": 3, "is_polar": false, "nearest_neighbours_Å": {"Ni–Ni": 2.47, "Ni–Pt": 2.5, "Ni–Sb": 2.58}, "neighbours": {"Ni1": "8 Ni at 2.49 to 2.64 Å, 3 Pt (2 at 2.57 and 1 at 2.69 Å) and 1 Sb at 2.59 Å [cuboctahedron]", "Ni2": "3 Pt at 2.55 Å, 8 Ni at 2.56 to 2.61 Å and 1 Sb at 2.58 Å [cuboctahedron]", "Ni3": "7 Ni at 2.56 to 2.64 Å, 2 Sb at 2.58 Å and 3 Pt (2 at 2.60 and 1 at 2.61 Å) [cuboctahedron]", "Ni4": "9 Ni at 2.47 to 2.62 Å, 1 Pt at 2.50 Å and 2 Sb at 2.63 Å [cuboctahedron]", "Pt": "10 Ni at 2.50 to 2.69 Å and 2 Pt at 2.70 Å [cuboctahedron]", "Sb": "12 Ni (6 at 2.58, 2 at 2.59 and 4 at 2.63 Å) [cuboctahedron]"}, "shortest_distances_of_other_pairs_Å": {"Pt–Sb": 3.65, "Sb–Sb": 3.68}, "lowest_mixture_of_other_formulas": [{"formula": "Ni3Pt", "space_group": "Pm-3m", "share_of_atoms": 0.545, "formation_energy_eV_per_atom": -0.09, "structure_is_from": "the Materials Project"}, {"formula": "Ni", "share_of_atoms": 0.318}, {"formula": "PtSb2", "space_group": "Pa-3", "share_of_atoms": 0.136, "formation_energy_eV_per_atom": -0.53, "structure_is_from": "the Materials Project"}], "energy_above_that_mixture_meV_per_atom": 55}, "notes_on_the_results": {"notes": ["The relaxed crystal is itself among the listed phases, one from Alexandria."]}, "run_times": {"relaxation_and_ground_state": ["The learned potential PET-OMat, first guess at the structure, which DFT may not use (11 atoms): 9 s on 4 vCPUs (AMD EPYC).", "r²SCAN single point, 3 runs (11 atoms): from 19 s (405 k-points, light settings) to 2.0 min (864 k-points, spin-polarised) on 4 vCPUs, summing to 2.8 min.", "r²SCAN single point, 54 runs (spin-polarised): from 10 s (11 atoms, 405 k-points, light settings) to 3.0 min (44 atoms, 144 k-points, light settings) on 16 vCPUs, summing to 28 min.", "r²SCAN relaxation, 3 runs (spin-polarised): from 29 s (11 atoms, 336 k-points, 5 steps) to 56 s (22 atoms, 160 k-points, 6 steps) on 16 vCPUs, summing to 2.2 min.", "r²SCAN single point (11 atoms, 405 k-points, spin-polarised, light settings): 2.6 min on 16 vCPUs (AMD EPYC).", "r²SCAN single point with band energies (11 atoms, 864 k-points, bands at 432 k-points, spin-polarised): 3.1 min on 4 vCPUs (AMD EPYC 9R14).", "r²SCAN single point with density of states (11 atoms, 144 k-points, 1,152-point k-mesh for the density of states, spin-polarised): 4 s on one H100 GPU.", "r²SCAN+SOC single point with density of states (11 atoms, 144 k-points, 1,152-point k-mesh for the density of states): 59 s on 16 vCPUs (AMD EPYC).", "Together these used 9.5 vCPU-hours and 4 s of an H100."]}}